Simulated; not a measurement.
{"formula": "C10H8Br2HgN2S2", "space_group": "C2/c", "property": "band gap under pressure", "method": {"name": "r²SCAN+rVV10, from cells of slightly less and more volume with the shape and atoms relaxed, at 0 K", "program": "dft", "known_error": "In our tests of r²SCAN on nine mostly stiff crystals without moments, the gap's dE/d ln V was on average 1.0 eV from the measured one and its dE/dP 7 meV per GPa, though a soft crystal's error per GPa can be many times that."}, "notes": ["Its molecules, chains or layers are only weakly bound to one another, so the modulus, and any slope per GPa, is rough.", "The slopes leave out spin–orbit coupling, which can change them.", "The remaining notes are on the crystal's structure and ground state.", "The gap in r²SCAN+rVV10 is typically 20 to 30% too narrow, by our tests."], "structure": {"cell": {"a": 13.357, "b": 9.677, "c": 11.024, "beta": 92.36}, "sites": [["N", "8f", 0.0264, 0.1726, 0.415], ["H", "8f", 0.1029, 0.3062, 0.8582], ["H", "8f", 0.113, 0.1296, 0.0207], ["H", "8f", 0.1672, 0.2297, 0.3626], ["H", "8f", 0.1897, 0.414, 0.5177], ["Hg", "4e", 0, 0.0069, 0.25], ["C", "8f", 0.0445, 0.3749, 0.5929], ["C", "8f", 0.0413, 0.2936, 0.9181], ["C", "8f", 0.047, 0.1944, 0.0086], ["C", "8f", 0.1091, 0.2505, 0.4262], ["C", "8f", 0.1215, 0.353, 0.513], ["S", "8f", 0.0637, 0.5058, 0.7031], ["Br", "8f", 0.1822, 0.0476, 0.7242]], "relaxed_in": "r²SCAN+rVV10", "starting_structure": "a measured one from the Crystallography Open Database"}, "values": {"gap_slope_with_pressure_meV_per_GPa": -187, "gap_slope_with_log_volume_eV": 1.97, "least_direct_gap_slope_with_log_volume_eV": 2.36, "hydrostatic_bulk_modulus_GPa": 10.6}, "ground_state": {"method": "r²SCAN+rVV10", "program": "dft", "energy_above_hull_meV_per_atom": 273, "band_gap_eV": 3.42, "band_gap_with_spin_orbit_eV": 3.41, "magnetic_order": "none"}, "notes_on_the_results": {"notes": ["With 2% less and more volume (steps of 0.02 in ln V), and the shape and atoms relaxed, the pressure changes by +0.23 and −0.19 GPa, which is a bulk modulus of 10.6 GPa. Each 1% of volume changes a by 0.30%, b by 0.51% and c by 0.18%, and the angles too.", "The r²SCAN+rVV10 gap changes by −40 meV when squeezed and by +39 meV when stretched, so dE/d ln V is 1.97 eV and dE/dP is −186.6 meV per GPa.", "The least direct gap changes by −48 meV when squeezed and by +46 meV when stretched, so its dE/d ln V is 2.36 eV and its dE/dP is −223.0 meV per GPa.", "The remaining notes are on the crystal's structure and ground state.", "Its volume ends 6% smaller than in the measured structure from which it began. The calculation leaves out thermal and zero-point expansion."]}, "run_times": {"this_property": ["r²SCAN+rVV10 relaxation in a fixed cell, 9 runs (50 atoms, 60 k-points): from 22 s (1 step) to 73 s (8 steps) on 16 vCPUs (AMD EPYC), summing to 6.2 min.", "r²SCAN+rVV10 single point with band energies, 3 runs (50 atoms, bands at 29 k-points): from 15 s (18 k-points) to 17 s (16 k-points) on 16 vCPUs (AMD EPYC), summing to 48 s.", "Together these used 1.9 vCPU-hours."]}}